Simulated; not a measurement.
{"formula": "FeAuTe4", "space_group": "C2/m", "property": "magnetic ground state among collinear orders", "method": {"name": "r²SCAN+rVV10", "program": "dft", "known_error": "On metals of V to Ni other than oxides and halides in our tests, it told rightly whether a magnet has a net moment or is an antiferromagnet in 82 of 96, made strong magnets' net moments 14% too large on average, and gave moments to 13 of 22 that have no magnetic order. Its competing phases and elements may have used any of our builds. Put on one zero, their energies agreed within 0.13 meV per atom in nine of ten, but about one magnetic run in fifty ended in another state."}, "notes": ["The moments are spins alone, and a site's is that within a sphere whose radius is about 0.4 of its atom's shortest bond.", "A label such as Te2 counts that element's sites, in the structure's order.", "The values with spin–orbit coupling rest on a further run, with no atom moved and the spins started along c. All the others leave it out.", "The polarisation is averaged over about 0.1 eV.", "Moments that are too large can reverse the polarisation's sign, as they do in iron.", "In our tests, without rVV10, r²SCAN made most magnetic metals' net moments too large, a few by over half. A weak moment can be several times too large, and even a large one may not be real."], "caution": "Some of these results are doubtful; see the notes after them.", "values": {"magnetic_order": "ferromagnetic", "kind_of_order_is_decided_in_this_method": true, "net_moment_μB_per_formula_unit": 2.64, "magnetisation_T": 0.2, "site_moments_μB": {"Fe": 2.84, "Te2": -0.06}, "spin_polarisation_at_fermi_level_percent": 13, "with_spin_orbit": {"sizes_of_spin_moments_μB": {"Fe": 2.83}, "net_spin_moment_μB_per_formula_unit": 2.62}, "without_it_on_the_same_k_points": {"sizes_of_spin_moments_μB": {"Fe": 2.83}, "net_spin_moment_μB_per_formula_unit": 2.61}, "list_of_orders": [{"order": "parallel spins", "energy_meV_per_magnetic_atom": 0}, {"order": "spins opposed in none of the Fe–Fe pairs at 4.00 Å and half at 6.74 Å", "energy_meV_per_magnetic_atom": 32}, {"order": "spins opposed in all of the Fe–Fe pairs at 4.00 Å and half at 6.74 Å", "energy_meV_per_magnetic_atom": 35}, {"order": "spins opposed in none of the Fe–Fe pairs at 4.00 Å and all at 6.74 Å", "energy_meV_per_magnetic_atom": 94}]}, "structure": {"cell": {"a": 12.879, "b": 4.004, "c": 7.122, "beta": 123.6}, "sites": [["Fe", "2a", 0, 0, 0], ["Au", "2d", 0, 0.5, 0.5], ["Te", "4i", 0.1464, 0, 0.8439], ["Te", "4i", 0.3735, 0, 0.7014]], "relaxed_in": "r²SCAN+rVV10", "starting_structure": "a calculated one from the Alexandria database"}, "ground_state": {"method": "r²SCAN+rVV10", "program": "dft", "energy_above_hull_meV_per_atom": 53}, "notes_on_the_results": {"notes": ["By their coarse meshes of k-points, the list's energies can be several meV off.", "This is the lowest state found from 19 collinear starts. The list's distances and energies, per Fe, are from rougher runs with fewer k-points, on one structure close to the final one. With the full k-points, and relaxed only where that promised a gain, the best other state lies 18.1 meV per Fe higher. The list leaves out further states, from +77 up.", "The best other state has relaxed into a structure that differs from the ground state's by a strain of up to 2.3% and shifts of up to 0.11 Å. A start with parallel spins that is relaxed from there falls into another state of its spins, and reaches no clearly lower form."]}}